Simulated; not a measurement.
{"formula": "Na5HfAs3", "space_group": "P2_1/c", "property": "Bader charges", "method": {"name": "r²SCAN, with Bader's analysis of the density", "program": "our DFT code", "known_error": "In our tests on over 100 crystals, our DFT code's and VASP's mean charges of an element differed by 0.01 e in the median, and by about 0.3 e at most, in perchlorates, where our DFT code's match a calculation with all the electrons."}, "notes": ["Sites are numbered by element in the order of the structure's list, and are given only where an element's atoms differ by 0.05 e or more.", "A Bader charge is not an oxidation state: in a salt it's usually smaller, and in an alloy it also counts how the atoms share the space.", "Our own script averages the atoms' charges, and gives any maximum of the density on a bond between two like atoms of a non-metal or metalloid to those atoms.", "The values leave out spin–orbit coupling.", "The remaining notes are on the crystal's structure and ground state.", "The gap in r²SCAN is typically 20 to 30% too narrow, by our tests."], "values": {"mean_charges_e": {"Na": 0.81, "Hf": 1.67, "As": -1.91}, "charges_of_unlike_sites_e": {"As1": -1.96, "As2": -1.82, "As3": -1.95}, "mean_basin_volumes_Å3": {"Na": 10.7, "Hf": 17.4, "As": 49.3}}, "structure": {"cell": {"a": 8.419, "b": 7.521, "c": 16.101, "beta": 121.01}, "sites": [["Na", "4e", 0.0023, 0.1624, 0.0812], ["Na", "4e", 0.0844, 0.0069, 0.7626], ["Na", "4e", 0.2594, 0.512, 0.0932], ["Na", "4e", 0.3205, 0.6536, 0.7426], ["Na", "4e", 0.4042, 0.0286, 0.0846], ["Hf", "4e", 0.3386, 0.1418, 0.4136], ["As", "4e", 0.0559, 0.2412, 0.9173], ["As", "4e", 0.3423, 0.707, 0.9299], ["As", "4e", 0.3532, 0.2374, 0.2648]], "relaxed_in": "r²SCAN", "starting_structure": "a measured one from the Crystallography Open Database"}, "ground_state": {"method": "r²SCAN", "program": "our DFT code", "energy_above_hull_meV_per_atom": 0, "magnetic_order": "none"}, "run_times": {"this_property": ["Our DFT code, r²SCAN single point with Bader charges (36 atoms, 48 k-points): 43 s on 16 vCPUs (AMD EPYC)."]}}